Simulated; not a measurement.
{"formula": "V3Pd4", "space_group": "P6/mmm", "property": "Bader charges", "method": {"name": "r²SCAN, with Bader's analysis of the density", "program": "our DFT code", "known_error": "In our tests on over 100 crystals, our DFT code's and VASP's mean charges of an element differed by 0.01 e in the median, and by about 0.3 e at most, in perchlorates, where our DFT code's match a calculation with all the electrons."}, "notes": ["Sites are numbered by element in the order of the structure's list, and are given only where an element's atoms differ by 0.05 e or more.", "A Bader charge is not an oxidation state: in a salt it's usually smaller, and in an alloy it also counts how the atoms share the space.", "Our own script averages the atoms' charges, and gives any maximum of the density on a bond between two like atoms of a non-metal or metalloid to those atoms.", "Electrons between the atoms, as in an electride, count as an atom's unless the density has a maximum there."], "structure": {"cell": {"a": 4.802, "c": 4.933}, "sites": [["V", "3f", 0.5, 0, 0], ["Pd", "2d", "1/3", "2/3", 0.5], ["Pd", "2e", 0, 0, 0.2552]], "relaxed_in": "r²SCAN", "starting_structure": "a calculated one from the Alexandria database"}, "values": {"mean_charges_e": {"V": 0.74, "Pd": -0.56}, "charges_of_unlike_sites_e": {"Pd1": -0.5, "Pd2": -0.61}, "mean_basin_volumes_Å3": {"V": 10.4, "Pd": 16.8}}, "ground_state": {"method": "r²SCAN", "program": "our DFT code", "energy_above_hull_meV_per_atom": 123, "magnetic_order": "none"}, "run_times": {"this_property": ["Our DFT code, r²SCAN single point with Bader charges (7 atoms, 10×10×10 k-mesh): 11 s on 4 vCPUs (AMD EPYC)."]}}